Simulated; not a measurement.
{"step": "MoH2Cp2* → MoH2(Cp)* + (Cp)*", "covered_by": "O*, 18 in the cell, or 10.8 a nm²", "abbreviations": {"Cp": "cyclopentadienyl, C5H5"}, "face": "Mo(321)", "about": "Part of a network of reactions for the thermal atomic layer deposition of Mo on itself. The slab was cut from the crystal at rev-vdW-DF2's lattice (a = 3.149 Å), and is 8.2 Å thick, with its lowest 45% of atoms held. It has narrow (110) terraces, between close-packed steps. In rev-vdW-DF2's tests of this slab with Cl, CO and an adatom, a finer k-mesh than the energies' moved an energy of adsorption by up to 0.02 eV (0.9%), a wider cell (where the site was the same) by 0.010 eV (0.5%), and more held layers by 0.007 eV (0.4%), where the percentages are of those energies' mean size.", "method": "Plane-wave PAW DFT in our DFT code. rev-vdW-DF2 made the structures and vibrations, from starts that learned potentials proposed, and r²SCAN+rVV10, optB88-vdW and RPBE are single points on those structures. optB88-vdW is close kin to rev-vdW-DF2, so their agreement shows little. RPBE has no dispersion, so it binds large fragments too weakly, to the slab and to each other. A star marks what is adsorbed. Energies are electronic, with no zero-point energy unless they say so. PET-MAD ran with D3 dispersion. The slab is Mo99, with its lowest 45 atoms held, in a cell of 1.67 nm² by 25 Å, with a dipole correction. Its k-mesh is 2×2 shifted for structures and 2×2 shifted for energies, which are extrapolated from a Gaussian smearing of 0.2 eV. Each energy had a search for lower electronic states. rev-vdW-DF2's also tested for a magnet, and the other methods have spin only where it found one. In a bond or a structure the slab's atoms are marked (s) and the layer's (l), and z is from the slab's highest atom under the layer alone. Atoms count as bonded within 1.22 times the sum of their covalent radii plus 0.1 Å, and hollows of different stacking aren't told apart. Wavenumbers are with the slab held still, so by the reduced mass the stretch of a bond to one of its atoms is too low, by up to about half where that atom is much the lighter. The layer is held still too, so the stretch of a heavy atom's bond to one of its light atoms can be several times too low. The layer's copies are spectators, and whatever the equation names is added to them. Every structure has that same count, which stay whole on the slab but are arranged anew, and its energy is taken against the layer alone, as its own search arranged it, which needn't be the lowest way. What is added can squeeze the spectators into the rest of a small cell, which can cost more than on a wide face at this coverage. Only a metal atom that is added, bare or in a complex, may bond to spectators, and not if one of its ligands is their like. Any other bond to one counts as another species, and so as another step. Whether such a layer would form, or last at a process's temperature, isn't tested here. Each reactant and product is at its lowest found, in a cell of its own with the whole layer. But MoH2Cp2* was sought by landing the free molecule, so a lower form may lie behind a barrier. A path may pass through such a form, and the values still count from the given one.", "the_layer_alone_in_rev-vdW-DF2": {"copies_by_their_bonds": {"O to 3 Mo": 18}}, "search": "The learned potential PET-MAD began 32 scans, tried tops in 64 further arrangements of the spectators, and refined the lowest. DFT tried 1 of its lowest paths, and a lower one may exist. Moves between sites, of the spectators too, are taken to be faster than the step.", "known_errors": ["Against 15 barriers of small molecules on Ru, Rh, Ir and NiAl, derived from measurements (three are those of functionals that match molecular beams, one of them RPBE), the mean absolute error was 0.41 eV (46% of the mean size) in rev-vdW-DF2, 0.50 (55%) in r²SCAN+rVV10, 0.35 (39%) in optB88-vdW and 0.16 (18%) in RPBE. On average rev-vdW-DF2 put the 7 from the gas 0.56 eV (77%) too low, the 5 splittings on the surface 0.29 eV (31%) too low and the 3 recombinations 0.28 eV (22%) too high. In rev-vdW-DF2, 29 differences between them of over 0.2 eV (0.87 on average) were 58% off, and 86% had the right sign. So rev-vdW-DF2 missed our pass mark (0.2 eV and 25%, with differences under 50% off and 85% right in sign). RPBE met it. Trends between faces are barely tested. No measured case had a halogen, a precursor or a large ligand, or was on Mo or a silicide.", "In all 26 whole reactions that were checked against tabulated enthalpies (of metal halides, carbonyls and RuO₄), all four methods put the way from the gaseous precursor to the film too far uphill, by a mean 1.6 to 1.9 eV a molecule (47% to 57% of the mean size). Their spread doesn't show this error, and how it's shared among the steps is unknown.", "That check is of clean faces. Among spectators only two values were checked, water's binding among O on Ru and CO's barrier to burning among O on Rh (with 0.44 of a layer, against the measured 0.5), and the mean absolute error was 0.18 eV (20% of the mean size) in rev-vdW-DF2, 0.33 (37%) in r²SCAN+rVV10, 0.18 (21%) in optB88-vdW and 0.27 (30%) in RPBE. These are too few for a pass.", "A lower arrangement may exist. A fragment that is no step's reactant has seldom had such a start.", "Of 161 random states and tops on covered faces, a search twice as long from another seed found one lower by over 0.1 eV for 29 (18%), by 1.12 eV at most, and only a higher one for 25. It found one for 1 of the 2 that had none.", "In 14 random cases with no spin in the narrower cells, VASP's r²SCAN+rVV10 gave the saddles' heights over their two ends within 0.008 eV of this program's on average (1.0% of their mean size), and 0.04 eV at worst."], "outcome": "The top is a saddle that was converged on DFT's forces, with a negative curvature along its mode. DFT relaxations from its two sides gave the structures before and after it. Those could stop at 0.05 eV/Å, so either may be a shelf and no true minimum.", "top_above_the_free_molecule_eV": {"covered": {"rev-vdW-DF2": -2.07, "r²SCAN+rVV10": -2.47, "optB88-vdW": -2.0, "RPBE": 0.39, "range": "2.86 eV, 165% of their mean size (0.47 eV without RPBE)", "signs": "differ, but only by RPBE's"}, "clean": {"rev-vdW-DF2": -4.54, "r²SCAN+rVV10": -5.06, "optB88-vdW": -4.33, "RPBE": -2.25}}, "rise_of_the_top_from_the_clean_face_eV": {"rev-vdW-DF2": 2.47, "r²SCAN+rVV10": 2.59, "optB88-vdW": 2.34, "RPBE": 2.64, "range": "0.30 eV, 12% of their mean size (0.25 eV without RPBE)", "signs": "agree"}, "entrance": "PET-MAD pressed the molecule through the layer onto the slab and lifted it off in several ways, and DFT relaxed only the highest point of the lowest one or two, with the height of its centre held and springs that keep its bonds from stretching far, which can raise it. A point whose layer then moved by over 0.8 Å is passed over, so the easiest way in may be lower. It lay 2.8 Å from the slab, and at -0.82 eV against the free molecule in rev-vdW-DF2. So no clear barrier over the gas was seen, but the potential may hide one further in. In rev-vdW-DF2 it takes 0.5 eV/Å to hold it there, so it's on a steep slope, and the top lies elsewhere.", "in_rev-vdW-DF2": {"apart": {}, "along_the_path": {"before": {"eV_against_the_top_on_the_structures_mesh": -0.05, "parting_Mo1–C6_Å": 2.46, "bonded": "Mo to 6 Mo; C to 1 Mo (×3); C to 3 Mo; C to 2 Mo (×2); H to 1 Mo (×2); H to 2 Mo"}, "top": {"eV_against_the_top_on_the_structures_mesh": 0.0, "parting_Mo1–C6_Å": 2.89, "bonded": "Mo to 5 Mo; C to 1 Mo (×3); C to 2 Mo (×3); H to 1 Mo; H to 2 Mo"}, "after": {"eV_against_the_top_on_the_structures_mesh": -0.06, "parting_Mo1–C6_Å": 3.44, "bonded": "Mo to 5 Mo; C to 1 Mo (×3); C to 2 Mo (×3); H to 2 Mo; H to 1 Mo"}}, "at_the_top": {"bonds_to_the_slab_Å": {"Mo1–Mo(s)": [2.61, 2.7, 2.77, 3.38, 3.41], "C2–Mo(s)": [2.15], "C4–Mo(s)": [2.42, 2.52], "C6–Mo(s)": [2.19], "C8–Mo(s)": [2.28, 2.57], "C10–Mo(s)": [2.37, 2.44], "C20–Mo(s)": [2.52], "H22–Mo(s)": [1.88], "H23–Mo(s)": [1.93, 2.17]}, "own_bonds_Å": {"C2–C4": 1.48, "C4–C6": 1.48, "C6–C8": 1.47, "C2–C10": 1.46, "C8–C10": 1.5, "Mo1–C12": 2.37, "Mo1–C14": 2.44, "C12–C14": 1.41, "Mo1–C16": 2.39, "C14–C16": 1.42, "Mo1–C18": 2.32, "C16–C18": 1.43, "Mo1–C20": 2.27, "C12–C20": 1.44, "C18–C20": 1.44, "Mo1–H22": 1.86, "Mo1–H23": 1.94}, "bader_charge_e": -1.21, "bader_charges_e": {"Mo1": 0.73, "C2": -0.21, "C4": -0.28, "C6": -0.27, "C8": -0.24, "C10": -0.25, "C12": -0.11, "C14": -0.09, "C16": -0.12, "C18": -0.13, "C20": -0.23}, "work_function_eV": {"the_layer_alone": 5.27, "with_it": 4.78}, "wavenumbers_cm-1": "58 63 84 90 130 141 171 188 197 256 264 289 311 337 355 398 409 544 568 580 586 699 725 734 782 796 800 806 821 830 838 882 884 897 910 915 926 951 974 976 992 1019 1035 1037 1050 1098 1155 1192 1206 1222 1226 1246 1254 1296 1323 1343 1376 1397 1407 2816 2978 3052 3080 3090 3107 3131 3137 3144 3161", "to_the_nearest_spectators_Å": ["H22–O(l) 2.53", "H13–O(l) 2.59", "C8–O(l) 2.63"], "structure_Å": "Mo1 0.00 0.00 1.01; C2 0.53 5.18 2.00; H3 1.00 5.84 2.73; C4 1.21 4.03 1.38; H5 2.27 3.87 1.62; C6 0.32 2.84 1.43; H7 0.68 2.04 2.07; C8 -1.02 3.40 1.61; H9 -1.82 2.81 2.04; C10 -0.88 4.86 1.95; H11 -1.62 5.38 2.56; C12 -1.76 -0.55 2.50; H13 -2.80 -0.48 2.20; C14 -1.01 0.43 3.20; H15 -1.39 1.40 3.51; C16 0.32 -0.04 3.39; H17 1.12 0.49 3.88; C18 0.40 -1.36 2.85; H19 1.25 -2.04 2.91; C20 -0.88 -1.67 2.28; H21 -1.24 -2.69 2.00; H22 1.81 0.41 0.93; H23 -1.46 -0.31 -0.22; Mo(s) -0.29 -0.12 -1.74; Mo(s) -0.09 2.90 -0.73; Mo(s) -2.31 1.54 -0.96; Mo(s) -0.28 -2.47 -0.04; Mo(s) 2.07 -1.14 -0.10; Mo(s) 0.17 5.85 -0.01; Mo(s) 2.30 4.25 -0.77; Mo(s) -2.17 4.54 -0.01; O(l) 3.18 2.23 -0.19; O(l) -3.64 1.32 0.53; O(l) -3.53 4.15 1.31"}}, "notes": ["In rev-vdW-DF2 the minimum just before the top lies 0.61 eV below the lowest state that the reactant's own search found, so no energy or rate is taken from that state.", "Where a top lies below the reactants or the products, the barrier is only the rise to the higher of those."], "doubts": ["Some of these results are doubtful; see the notes after them."], "notes_on_the_results": {"doubts": ["On a rigid slab the saddle has no imaginary mode, so its lowest one is left out of the rates."]}, "run_times": ["a search for a fragment's layers with the learned potential PET-MAD (139 atoms): 3,742 s on 16 vCPUs (AMD EPYC).", "anneals by molecular dynamics, and relaxations with a learned potential, and not DFT (117 atoms): 138 s on one shared H100.", "relaxations with a learned potential, and not DFT (117 atoms): 1 s on one shared H100.", "rev-vdW-DF2 relaxation of a slab in our DFT code, 4 runs (117 atoms): 170 to 453 s each on 16 vCPUs (AMD EPYC, Intel Xeon).", "rev-vdW-DF2 single point on a slab in our DFT code, with a search for lower electronic states, 3 runs (117 to 140 atoms): 55 to 999 s each on 16 vCPUs (AMD EPYC, Intel Xeon).", "a search for a fragment's poses with the learned potential PET-MAD (122 atoms): 1,407 s on 16 vCPUs (AMD EPYC).", "a search for a step's saddles with the learned potential PET-MAD, 2 runs (122 to 140 atoms): 2,037 to 3,562 s each on 16 vCPUs (AMD EPYC, Intel Xeon).", "a search for a fragment's poses among spectators with the learned potential PET-MAD (140 atoms): 1,596 s on 16 vCPUs (AMD EPYC).", "rev-vdW-DF2 search for a saddle and its ends in our DFT code, with the learned potential PET-MAD choosing the steps (140 atoms): 1,470 s on 16 vCPUs (AMD EPYC).", "r²SCAN+rVV10 single point on a slab in our DFT code, with a search for lower electronic states, 2 runs (117 to 140 atoms): 299 to 375 s each on 16 vCPUs (AMD EPYC, Intel Xeon).", "optB88-vdW single point on a slab in our DFT code, with a search for lower electronic states, 2 runs (117 to 140 atoms): 70 to 162 s each on 16 vCPUs (AMD EPYC, Intel Xeon).", "RPBE single point on a slab in our DFT code, with a search for lower electronic states, 2 runs (117 to 140 atoms): 73 to 104 s each on 16 vCPUs (AMD EPYC).", "rev-vdW-DF2 force constants of an adsorbate by finite differences in our DFT code, 4 runs (140 atoms): 1,175 to 1,552 s each on 16 vCPUs (AMD EPYC, Intel Xeon)."]}